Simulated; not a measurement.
{"formula": "ScCoIrGa", "space_group": "F-43m", "property": "relaxed structure and formation energy", "method": {"name": "r²SCAN", "program": "our DFT code", "known_error": "On magnetic metals in our tests, it missed measured formation enthalpies by 0.08 eV per atom and volumes by 2% on average. Its competing phases and elements may have used any of our builds. Put on one zero, their energies agreed within 0.13 meV per atom in nine of ten, but about one magnetic run in fifty ended in another state."}, "notes": ["A learned potential took the relaxation's first steps, and DFT finished it. No distortion of lower symmetry was looked for, except any that an order of spins or orbitals brings, so the crystal may be unstable against one.", "The values with spin–orbit coupling rest on a further run, with no atom moved and the spins started along c. All the others leave it out. In our tests on six compounds, our DFT code and VASP differed by 0.01 eV per atom on average in the coupling's effect on the formation energy.", "The hull is built from a list of measured and predicted phases of these elements, in the same method. Most of those were relaxed by a learned potential and then loosely by DFT, which in a few left the potential's cell as it was.", "In our tests the cohesive energies of 22 transition metals missed by 0.4 eV per atom on average, and a compound carries its elements' errors in proportion.", "The states at the Fermi level are averaged over about 0.1 eV.", "The formation energy is relative to hcp Sc (ferromagnetic in r²SCAN, unlike the real metal; the moments lower that metal by about 40 meV per Sc atom), ferromagnetic fcc Co (lower in r²SCAN than its usual form), fcc Ir and α-Ga.", "Our list of phases has no other structure of this formula, so none was compared.", "r²SCAN puts the magnetic metals Cr, Fe and Co too low in energy beside many of their compounds, so one that has been made can seem unstable, most of all where that element is among its competing phases. In our tests, the formation energies of CoSb, Co₂P, Zr₂Co, HfCo₂, FeGe, FeSi and Cr₃Si lay about 0.1 to 0.2 eV per atom above measured ones, but those of Pt's alloys with Cr or Fe (CrPt₃, FePt, FePt₃ and Fe₃Pt) lay about as far below.", "r²SCAN can give a metal moments that are too large, or that the real one lacks, and can choose the wrong order."], "caution": "Some of these results are doubtful; see the notes after them.", "values": {"formation_energy_eV_per_atom": -0.626, "energy_above_hull_meV_per_atom": 84, "cohesive_energy_eV_per_atom": 5.31, "band_gap_eV": 0.0, "states_at_fermi_level_per_eV_per_atom": 0.28, "unenhanced_sommerfeld_coefficient_mJ_per_K2_per_mol_of_atoms": 0.67, "density_g_per_cm3": 10.57, "volume_Å3_per_atom": 14.37, "magnetic_order": "antiferromagnetic", "kind_of_order_is_decided_in_this_method": true, "net_moment_μB_per_formula_unit": 0.0, "formation_energy_with_spin_orbit_eV_per_atom": -0.615, "band_gap_with_spin_orbit_eV": 0.0, "states_at_fermi_level_with_spin_orbit_per_eV_per_atom": 0.29, "dimensions_of_bonding": 3, "is_polar": false, "nearest_neighbours_Å": {"Co–Ga": 2.65, "Ir–Ga": 2.65, "Sc–Co": 2.65}, "neighbours": {"Sc": "4 Co at 2.65 Å, 4 Ir at 2.65 Å and 6 Ga at 3.06 Å", "Co": "4 Ga at 2.65 Å, 4 Sc at 2.65 Å and 6 Ir at 3.06 Å", "Ir": "4 Ga at 2.65 Å, 4 Sc at 2.65 Å and 6 Co at 3.06 Å", "Ga": "4 Co at 2.65 Å, 4 Ir at 2.65 Å and 6 Sc at 3.06 Å"}, "lowest_mixture_of_other_formulas": [{"formula": "Sc6Ir5Ga7", "space_group": "P6_3/mcm", "share_of_atoms": 0.562, "formation_energy_eV_per_atom": -0.943, "structure_is_from": "OQMD"}, {"formula": "Co", "share_of_atoms": 0.25}, {"formula": "ScIr2Ga", "space_group": "Fm-3m", "share_of_atoms": 0.125, "formation_energy_eV_per_atom": -0.872, "structure_is_from": "the Materials Project"}, {"formula": "ScIr", "space_group": "Pm-3m", "share_of_atoms": 0.062, "formation_energy_eV_per_atom": -1.122, "structure_is_from": "the Materials Project"}], "energy_above_that_mixture_meV_per_atom": 84}, "structure": {"cell": {"a": 6.126}, "sites": [["Sc", "4a", 0, 0, 0], ["Co", "4c", 0.25, 0.25, 0.25], ["Ir", "4d", 0.75, 0.75, 0.75], ["Ga", "4b", 0.5, 0.5, 0.5]], "relaxed_in": "r²SCAN", "before_relaxation": {"source": "a calculated one from the Open Quantum Materials Database", "space_group": "F-43m", "cell": {"a": 6.137}, "sites": [["Sc", "4a", 0, 0, 0], ["Co", "4c", 0.25, 0.25, 0.25], ["Ir", "4d", 0.75, 0.75, 0.75], ["Ga", "4b", 0.5, 0.5, 0.5]]}}, "notes_on_the_results": {"notes": ["In its magnetic order, a distortion strains the crystal by up to 0.8%, which is averaged out in the structure that is given.", "It has no gap, as the valence and conduction bands overlap, by at least 0.58 eV.", "With spin–orbit coupling it has no gap, as the valence and conduction bands overlap by at least 0.57 eV. Without it there is none, as they overlap by at least 0.58 eV. The two overlaps come from different k-points, so a change in them needn't all be the coupling's."]}, "run_times": {"relaxation_and_ground_state": ["The learned potential PET-OMat, first guess at the structure, which DFT may not use (4 atoms): 8 s on 4 vCPUs (AMD EPYC).", "Our DFT code, r²SCAN single point, 8 runs: from 5 s (4 atoms, 8×8×8 k-mesh, light settings) to 26 s (16 atoms, 128 k-points, spin-polarised, light settings) on 4 vCPUs (AMD EPYC), summing to 2.0 min.", "Our DFT code, r²SCAN single point, 2 runs (spin-polarised): 25 s (8 atoms, 2,048 k-points) and 50 s (16 atoms, 1,024 k-points) on 16 vCPUs (AMD EPYC).", "Our DFT code, r²SCAN relaxation (4 atoms, 9×9×9 k-mesh, spin-polarised, 4 steps): 16 s on 4 vCPUs (AMD EPYC).", "Our DFT code, r²SCAN relaxation, 3 runs (spin-polarised): from 13 s (4 atoms, 15×15×15 k-mesh, 5 steps) to 33 s (16 atoms, 200 k-points, 4 steps) on 16 vCPUs (AMD EPYC), summing to 64 s.", "Our DFT code, r²SCAN single point with band energies, 4 runs (16 atoms, 1,024 k-points, spin-polarised): from 61 s (bands at 27 k-points) to 2.7 min (bands at 304 k-points) on 16 vCPUs (AMD EPYC), summing to 6.1 min.", "Our DFT code, r²SCAN single point with density of states (16 atoms, 75 k-points, 600-point k-mesh for the density of states, spin-polarised): 22 s on 16 vCPUs (AMD EPYC).", "Our DFT code, r²SCAN+SOC single point with density of states (16 atoms, 75 k-points, 600-point k-mesh for the density of states): 45 s on 16 vCPUs (AMD EPYC).", "Our DFT code, r²SCAN+SOC single point with band energies (16 atoms, 75 k-points, bands at 11 k-points): 20 s on 16 vCPUs (AMD EPYC).", "Together these used 2.8 vCPU-hours."]}}